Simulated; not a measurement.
{"formula": "Bi2O2S", "space_group": "C2/c", "property": "band gap under pressure", "method": {"name": "r²SCAN, from cells of slightly less and more volume with the shape and atoms relaxed, at 0 K", "program": "dft", "known_error": "In our tests of r²SCAN on nine mostly stiff crystals without moments, the gap's dE/d ln V was on average 1.0 eV from the measured one and its dE/dP 7 meV per GPa, though a soft crystal's error per GPa can be many times that."}, "notes": ["The slopes leave out spin–orbit coupling, which can change them.", "The remaining notes are on the crystal's structure and ground state.", "Without spin–orbit coupling, the gap in r²SCAN of a compound of Pb, Bi or Po can be far wider than the real one, as it is in PbTe and Bi₂Te₃.", "With spin–orbit coupling a gap in r²SCAN is usually too narrow, so it needn't be nearer the real one than the gap without."], "caution": "Some of these results are doubtful; see the notes after them.", "values": {"gap_slope_with_pressure_meV_per_GPa": -204, "gap_slope_with_log_volume_eV": 4.29, "least_direct_gap_slope_with_log_volume_eV": 2.97, "hydrostatic_bulk_modulus_GPa": 21.1}, "structure": {"cell": {"a": 9.629, "b": 7.86, "c": 6.748, "beta": 127.72}, "sites": [["Bi", "8f", 0.1547, 0.1537, 0.1722], ["O", "8f", 0.1282, 0.091, 0.5052], ["S", "4e", 0, 0.6383, 0.25]], "relaxed_in": "r²SCAN", "starting_structure": "a calculated one from the Alexandria database"}, "ground_state": {"method": "r²SCAN", "program": "dft", "energy_above_hull_meV_per_atom": 124, "band_gap_eV": 1.7, "band_gap_with_spin_orbit_eV": 1.4, "magnetic_order": "none"}, "notes_on_the_results": {"notes": ["With 2% less and more volume (steps of 0.02 in ln V), and the shape and atoms relaxed, the pressure changes by +0.32 and −0.53 GPa, which is a bulk modulus of 21.1 GPa. Each 1% of volume changes a by 0.11%, b by 1.30% and c by 0.05%, and the angles too.", "The r²SCAN gap changes by −84 meV when squeezed and by +88 meV when stretched, so dE/d ln V is 4.29 eV and dE/dP is −203.8 meV per GPa.", "The least direct gap changes by −59 meV when squeezed and by +60 meV when stretched, so its dE/d ln V is 2.97 eV and its dE/dP is −141.2 meV per GPa.", "A small strain leads to a lower energy, so the structure may be unstable, and these results are for it with its symmetry kept.", "The remaining notes are on the crystal's structure and ground state.", "The crystal lies 124 meV per atom above another structure of this formula, one from the Materials Project in space group Pnnm."]}, "run_times": {"this_property": ["r²SCAN relaxation in a fixed cell, 9 runs (10 atoms, 200 k-points): from 8 s (1 step) to 19 s (6 steps) on 16 vCPUs (AMD EPYC), summing to 2.3 min.", "r²SCAN single point with band energies, 3 runs (10 atoms, 45 k-points, bands at 61 k-points): 12 to 14 s each on 4 vCPUs (AMD EPYC), summing to 39 s.", "Together these used 40 vCPU-minutes."]}}